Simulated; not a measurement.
{"formula": "MgCd3Te4", "space_group": "I-42m", "property": "electric field gradients and quadrupole couplings", "method": {"name": "r²SCAN+rVV10", "program": "dft", "known_error": "In our tests on 74 crystals, 83 quadrupole couplings of various elements lay typically 10% from the measured ones, and within 25% four times in five, though small ones can be far off."}, "notes": ["The gradients are for atoms at rest. Vzz is the tensor's principal value of largest size. A site's number counts its element's sites in the structure's order.", "Spin–orbit coupling is left out, which can move the gradients at and beside Te. In our tests it moved some heavy elements' by next to nothing, and Bi's in Bi₂Se₃ by over half.", "The remaining notes are on the crystal's structure and ground state.", "The gap in r²SCAN+rVV10 is typically 20 to 30% too narrow, by our tests.", "With spin–orbit coupling a gap in r²SCAN+rVV10 is usually too narrow, so it needn't be nearer the real one than the gap without."], "structure": {"cell": {"a": 6.497, "c": 12.993}, "sites": [["Mg", "2a", 0, 0, 0], ["Cd", "2b", 0, 0, 0.5], ["Cd", "4d", 0, 0.5, 0.25], ["Te", "8i", 0.2472, 0.2472, 0.1237]], "relaxed_in": "r²SCAN+rVV10", "starting_structure": "a calculated one from the Alexandria database"}, "values": {"sites": {"Mg": {"Vzz_1e21_V_per_m2": 0.0}, "Cd1": {"Vzz_1e21_V_per_m2": 0.47, "asymmetry": 0.0}, "Cd2": {"Vzz_1e21_V_per_m2": -0.23, "asymmetry": 0.0}, "Te": {"Vzz_1e21_V_per_m2": -9.32, "asymmetry": 0.01}}}, "ground_state": {"method": "r²SCAN+rVV10", "program": "dft", "energy_above_hull_meV_per_atom": 2, "magnetic_order": "none"}, "notes_on_the_results": {"notes": ["At Mg, Vzz is under 0.005 in size, and is counted as zero."]}, "run_times": {"this_property": ["r²SCAN+rVV10 single point with electric field gradients (8 atoms, 147 k-points): 16 s on 4 vCPUs (AMD EPYC)."]}}